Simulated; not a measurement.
{"formula": "ScHf2Ti3N6", "space_group": "C2/m", "property": "relaxed structure and formation energy", "method": {"name": "r²SCAN", "program": "dft", "known_error": "On compounds other than oxides and halides in our tests, it missed measured formation enthalpies by 0.06 eV per atom and volumes by 1.6% on average. Its competing phases and elements may have used any of our builds. Put on one zero, their energies agreed within 0.13 meV per atom in nine of ten, but about one magnetic run in fifty ended in another state."}, "notes": ["A learned potential took the relaxation's first steps, and DFT finished it. No distortion of lower symmetry was looked for, except any that an order of spins or orbitals brings, so the crystal may be unstable against one.", "The values with spin–orbit coupling rest on a further run, with no atom moved. All the others leave it out.", "The hull is built from a list of measured and predicted phases of these elements, in the same method. Most of those were relaxed by a learned potential and then loosely by DFT, which in a few left the potential's cell as it was.", "In our tests the cohesive energies of 22 transition metals missed by 0.4 eV per atom on average, and a compound carries its elements' errors in proportion.", "The states at the Fermi level are averaged over about 0.1 eV.", "A label such as Ti1 counts that element's sites, in the structure's order.", "The formation energy is relative to hcp Sc (ferromagnetic in r²SCAN, unlike the real metal; the moments lower that metal by about 40 meV per Sc atom), hcp Hf, ω-Ti (lower in r²SCAN than its usual form) and N₂ molecules.", "Our list of phases has no other structure of this formula, so none was compared."], "structure": {"cell": {"a": 13.479, "b": 3.103, "c": 6.187, "beta": 103}, "sites": [["Sc", "2a", 0, 0, 0], ["Hf", "4i", 0.3353, 0, 0.6695], ["Ti", "2c", 0, 0, 0.5], ["Ti", "4i", 0.3362, 0, 0.1687], ["N", "4i", 0.1651, 0, 0.5878], ["N", "4i", 0.1692, 0, 0.0785], ["N", "4i", 0.4982, 0, 0.2558]], "relaxed_in": "r²SCAN", "before_relaxation": {"source": "a calculated one from the Alexandria database", "space_group": "C2/m", "cell": {"a": 13.533, "b": 3.11, "c": 6.216, "beta": 102.91}, "sites": [["Sc", "2a", 0, 0, 0], ["Hf", "4i", 0.3352, 0, 0.6697], ["Ti", "2c", 0, 0, 0.5], ["Ti", "4i", 0.3361, 0, 0.1686], ["N", "4i", 0.1651, 0, 0.5872], ["N", "4i", 0.1691, 0, 0.0786], ["N", "4i", 0.4985, 0, 0.256]]}}, "values": {"formation_energy_eV_per_atom": -1.96, "energy_above_hull_meV_per_atom": 35, "cohesive_energy_eV_per_atom": 6.92, "band_gap_eV": 0.0, "states_at_fermi_level_per_eV_per_atom": 0.36, "unenhanced_sommerfeld_coefficient_mJ_per_K2_per_mol_of_atoms": 0.86, "density_g_per_cm3": 8.29, "volume_Å3_per_atom": 10.51, "magnetic_order": "none", "formation_energy_with_spin_orbit_eV_per_atom": -1.959, "band_gap_with_spin_orbit_eV": 0.0, "states_at_fermi_level_with_spin_orbit_per_eV_per_atom": 0.36, "dimensions_of_bonding": 3, "is_polar": false, "nearest_neighbours_Å": {"Ti–N": 2.13, "Hf–N": 2.19, "Sc–N": 2.22}, "neighbours": {"Sc": "6 N at 2.22 Å, 6 Ti (4 at 3.07 and 2 at 3.09 Å), 4 Hf at 3.08 Å and 2 Sc at 3.10 Å [ScN₆ octahedron]", "Hf": "6 N at 2.19 to 2.24 Å, 2 Sc at 3.08 Å, 6 Ti at 3.08 to 3.13 Å and 4 Hf (2 at 3.10 and 2 at 3.15 Å) [HfN₆ octahedron]", "Ti1 and Ti2": "6 N at 2.13 to 2.19 Å, 6 Ti at 3.07 to 3.16 Å, 4 Hf at 3.08 to 3.13 Å and 2 Sc at 3.07 to 3.09 Å [TiN₆ octahedron]", "N1": "3 Ti at 2.17 Å and 3 Hf (2 at 2.22 and 1 at 2.24 Å)", "N2": "3 Ti (2 at 2.17 and 1 at 2.19 Å), 2 Hf at 2.21 Å and 1 Sc at 2.22 Å", "N3": "3 Ti (1 at 2.13 and 2 at 2.16 Å), 1 Hf at 2.19 Å and 2 Sc at 2.22 Å"}, "lowest_mixture_of_other_formulas": [{"formula": "TiN", "space_group": "Fm-3m", "share_of_atoms": 0.5, "formation_energy_eV_per_atom": -1.943, "structure_is_from": "the Materials Project"}, {"formula": "ScHfN2", "space_group": "R-3m", "share_of_atoms": 0.333, "formation_energy_eV_per_atom": -2.111, "structure_is_from": "Alexandria"}, {"formula": "HfN", "space_group": "P6_3/mmc", "share_of_atoms": 0.167, "formation_energy_eV_per_atom": -1.918, "structure_is_from": "OQMD"}], "energy_above_that_mixture_meV_per_atom": 35}, "notes_on_the_results": {"notes": ["Through its 6 N, Sc shares edges with 2 Sc, 4 Hf and 6 Ti, and corners with 6 Ti. Through its 6 N, Hf shares edges with 2 Sc, 4 Hf and 6 Ti, and corners with 6 Ti. Through its 6 N, Ti1 shares edges with 2 Sc, 4 Hf and 6 Ti, and corners with 4 Sc and 2 Hf. Through its 6 N, Ti2 shares edges with 2 Sc, 4 Hf and 6 Ti, and corners with 1 Sc and 5 Hf.", "The HfN in the mixture lies 39 meV per atom below a measured form, which is in space group Fm-3m (COD 1539063).", "No lower state came from starting with parallel or opposed spins. The first, coarse run had moments, which died in the relaxation."]}, "run_times": {"relaxation_and_ground_state": ["The learned potential PET-MAD, first guess at the structure, which DFT may not use (12 atoms): 11 s on 4 vCPUs (AMD EPYC).", "r²SCAN single point, 4 runs (12 atoms): from 14 s to 17 s (both of those: 288 k-points, light settings) on 4 vCPUs (AMD EPYC), summing to 61 s.", "r²SCAN single point, 10 runs: from 9 s (12 atoms, 288 k-points, spin-polarised, light settings) to 27 s (24 atoms, 144 k-points, spin-polarised, light settings) on 16 vCPUs (AMD EPYC), summing to 2.5 min.", "r²SCAN relaxation, 3 runs (12 atoms): from 20 s (288 k-points, spin-polarised, 6 steps) to 24 s (756 k-points, 5 steps) on 16 vCPUs (AMD EPYC), summing to 66 s.", "r²SCAN single point with band energies (12 atoms, 405 k-points, bands at 477 k-points): 15 s on 16 vCPUs (AMD EPYC).", "r²SCAN single point with density of states (12 atoms, 200 k-points, 1,600-point k-mesh for the density of states): 10 s on 16 vCPUs (AMD EPYC).", "r²SCAN+SOC single point with density of states (12 atoms, 200 k-points, 1,600-point k-mesh for the density of states): 54 s on 16 vCPUs (AMD EPYC).", "Together these used 83 vCPU-minutes."]}}